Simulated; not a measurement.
{"formula": "NbV2Ir", "space_group": "P4_2/mmc", "property": "orbital make-up of the electronic states", "method": {"name": "r²SCAN, with Löwdin's projections of the states", "program": "our DFT code", "known_error": "In our tests on 61 crystals, our DFT code and VASP agreed within 0.05 eV on a centre and 1 point on a share nine times in ten, but another choice of orbitals often changes a share by 10 to 60% of itself, and typically moves a centre by 0.1 eV, or by 0.3 for an early metal's d and 0.7 for a metal's p."}, "notes": ["Our DFT code projects the states on free atoms' orbitals, made orthogonal by Löwdin's method, and our own script averages over energy, so counts and shares are approximate.", "A shell's centre is the mean energy of the middle 80% of its filled states, over all its element's atoms, and its marks are the means around their 10% and 90% points. Its count includes its share of the bonds, so a formally empty shell has one too.", "Energies are from the Fermi level, and states are counted down to −12 eV, or −17 for Nb 4d and V 3d. A shell may have gaps between its marks, so its centre is a mean and needn't be a level. Weight in a distant band can pull a mark far out, and the centre too.", "Densities of states are of both spins, and are converged to about 5%, except beside narrow peaks and in dips. Those at the Fermi level are averaged over about 0.1 eV, so beside a steep edge they take in its tail.", "The rest of the states lies in shells that aren't named, such as most elements' outer s, or in no orbital, as between the atoms. Most metals' empty p shells aren't projected on, so their neighbours' counts and shares take in part of that weight.", "These states are calculated without spin–orbit coupling, which would split Ir 5d."], "structure": {"cell": {"a": 4.876, "c": 4.966}, "sites": [["Nb", "2e", 0, 0, 0.25], ["V", "4k", 0.254, 0.5, 0.5], ["Ir", "2c", 0, 0.5, 0]], "relaxed_in": "r²SCAN", "starting_structure": "a calculated one from the Open Quantum Materials Database"}, "values": {"filled_shells": {"Nb 4d": {"electrons_per_atom": 4.4, "centre_eV": -2.76, "lower_mark_eV": -5.2, "upper_mark_eV": -0.8}, "V 3d": {"electrons_per_atom": 3.9, "centre_eV": -1.82, "lower_mark_eV": -4.4, "upper_mark_eV": -0.5}, "Ir 5d": {"electrons_per_atom": 7.8, "centre_eV": -3.85, "lower_mark_eV": -4.9, "upper_mark_eV": -1.9}}, "states_at_the_fermi_level_per_eV_per_atom": 0.56, "mean_states_per_eV_per_atom_in_ranges_from_the_fermi_level": {"−1.5 to 0 eV": 1.03, "−0.3 to 0 eV": 0.49, "0 to 0.3 eV": 0.98, "0 to 1.5 eV": 1.1}, "shares_at_the_fermi_level_percent": {"V 3d": 60, "Nb 4d": 19, "Ir 5d": 11, "the rest": 10}, "states_at_the_fermi_level_per_eV_per_atom_of_its_element": {"Nb 4d": 0.42, "V 3d": 0.67, "Ir 5d": 0.25}}, "ground_state": {"method": "r²SCAN", "program": "our DFT code", "energy_above_hull_meV_per_atom": 84, "magnetic_order": "none"}, "notes_on_the_results": {"notes": ["Within 1.5 eV of the Fermi level the density of states, per eV and atom and averaged over about 0.1 eV, is highest (1.67) at the lower end of that range. Within 1.5 eV of the Fermi level it is lowest (0.48) at −0.15 eV."]}, "run_times": {"this_property": ["Our DFT code, r²SCAN single point with density of states (8 atoms, 7×7×7 k-mesh, 2,548-point k-mesh for the density of states): 68 s on 4 vCPUs (Intel Xeon)."]}}